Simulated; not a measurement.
{"formula": "Rb2Se3", "space_group": "Cmc2_1", "property": "surface energy and band edges", "of": {"face": "(0 2 1)", "terminations": ["Rb, with Rb at 0.48 Å and 2 Se at 1.57 Å beneath it as cut", "Rb, with Se at 0.39 Å, Rb at 0.80 Å and 2 Se at 1.62 Å beneath it as cut"]}, "method": {"name": "r²SCAN+rVV10 on a slab", "program": "dft"}, "notes": ["The slab's two sides differ, so its energy and stress are their means, and any pair of numbers is in the order of the terminations.", "The slab is bare and stoichiometric. A learned potential (PET-OMat) chose its cut."], "caution": "Some of these results are doubtful; see the notes after them.", "structure": {"cell": {"a": 7.766, "b": 10.853, "c": 7.838}, "sites": [["Rb", "4a", 0, 0.0802, 0], ["Rb", "4a", 0, 0.402, 0.2209], ["Se", "4a", 0, 0.2893, 0.6699], ["Se", "8b", 0.2411, 0.3377, 0.8473]], "relaxed_in": "r²SCAN+rVV10", "starting_structure": "a measured one from the Crystallography Open Database", "slab": {"atoms": 50, "thickness_A": 22.3, "surface_cell": {"a": 7.77, "b": 10.29, "gamma": 112.2}}}, "values": {"mean_surface_energy_J_per_m2": null, "ionisation_energy_eV": null, "electron_affinity_eV": null}, "ground_state": {"method": "r²SCAN+rVV10", "program": "dft", "energy_above_hull_meV_per_atom": 0, "magnetic_order": "none"}, "notes_on_the_results": {"notes": ["As cut, the slab has an electric field inside, from a polar cut or from charge that passes between its sides, and it wasn't relaxed. Another termination of this face needn't have one. Such a field tilts a slab's levels, and makes its energy depend on its thickness. So its figures are unreliable, and none is given as a value.", "The cut breaks 18.9 Rb–Se (3.37 to 4.23 Å) bonds per nm², besides 2.7 Rb–Se (4.42 Å) contacts, for the two new faces together.", "The remaining notes are on the crystal's structure and ground state.", "At its size, the gap in r²SCAN+rVV10 is typically 20 to 40% too narrow, by our tests, and can be under half the real one."], "on_the_method": {"known_error": "None applies, since it gives no value."}}, "run_times": {"this_property": ["The learned potential PET-OMat, first guess at the structure, which DFT may not use (10 atoms): 9 s on 4 vCPUs (AMD EPYC).", "The learned potential PET-OMat, screening and relaxations of candidate slabs, 5 runs (at most 128 atoms): from 44 s (1 face) to 4.5 min (13 faces) on 16 vCPUs, summing to 11 min.", "r²SCAN+rVV10 relaxation in a fixed cell, 6 runs (cell with vacuum): from 24 s (20 atoms, 12 k-points, 5 steps) to 42 s (40 atoms, 9 k-points, 5 steps) on 16 vCPUs (AMD EPYC), summing to 3.4 min.", "r²SCAN+rVV10 single point, 23 runs: from 16 s (30 atoms, 9 k-points, cell with vacuum) to 12 min (100 atoms, 30 k-points, cell with vacuum) on 16 vCPUs (AMD EPYC), summing to 47 min.", "r²SCAN+rVV10 single point, 6 runs: from 25 s (10 atoms, 5×5×5 k-mesh) to 38 s (10 atoms, 105 k-points) on 4 vCPUs (AMD EPYC), summing to 3.1 min.", "r²SCAN+rVV10 single point with band energies, 3 runs (bands at 16 k-points, cell with vacuum): from 49 s (30 atoms, 20 k-points) to 81 s (40 atoms, 16 k-points) on 16 vCPUs (AMD EPYC), summing to 3.5 min.", "r²SCAN+rVV10 single point with band energies, 2 runs (10 atoms, bands at 1 k-point): 15 s (48 k-points) and 17 s (64 k-points) on 4 vCPUs (AMD EPYC).", "HSE06 single point with band energies (10 atoms, 48 k-points, bands at 1 k-point): 21 s on 16 vCPUs (AMD EPYC).", "HSE06 single point, 3 runs (9 k-points, cell with vacuum): from 60 s (20 atoms) to 2.5 min (30 atoms) on 16 vCPUs (AMD EPYC), summing to 5.6 min.", "Together these used 19 vCPU-hours.", "These runs were for 9 cuts of its faces together."]}}